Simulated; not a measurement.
{"formula": "MnFe6Ga", "space_group": "P-6m2", "property": "surface energy and work function", "of": {"face": "(1 0 -1 1)", "terminations": ["half a plane of Fe, with 2 Fe at 0.56 Å and FeGa at 1.58 Å beneath it as cut", "half a plane of Fe, with MnFe at 1.02 Å beneath it as cut"]}, "method": {"name": "r²SCAN on a slab", "program": "dft", "known_error": "In our r²SCAN tests on four faces of Fe and Ni, work functions were 0.25 to 1.0 eV too low, and Fe's mean surface energy matched measurement; other magnets' are untested."}, "notes": ["The slab was started in the crystal's magnetic order, and no other was tried at the face.", "The surface stress is rough: in our test on one face of a metal, it went from 0.8 to 1.9 N/m with the mesh and the thickness.", "The moments are sizes, for each element's outermost atoms, however deep those lie. Each is within a sphere whose radius is about 0.4 of its atom's shortest bond, so a change in that bond at the face changes the value by that alone.", "The cut leaves half of one plane on each side, and a face that ends in a whole plane can have very different values.", "The slab's two sides differ, so its energy and stress are their means, and any pair of numbers is in the order of the terminations.", "The slab is bare and stoichiometric. A learned potential (PET-OMat) chose its cut and starting positions, from which r²SCAN relaxed it, with its middle held. A reconstruction may have been missed, and no other thickness was tried.", "The remaining notes are on the crystal's structure and ground state.", "r²SCAN puts the magnetic metals Cr, Fe and Co too low in energy beside many of their compounds, so one that has been made can seem unstable, most of all where that element is among its competing phases.", "r²SCAN can give a metal moments that are too large, or that the real one lacks, and can choose the wrong order."], "structure": {"cell": {"a": 5.169, "c": 4.194}, "sites": [["Mn", "1a", 0, 0, 0], ["Fe", "3j", 0.5074, 0.4926, 0], ["Fe", "3k", 0.8249, 0.1751, 0.5], ["Ga", "1d", "1/3", "2/3", 0.5]], "relaxed_in": "r²SCAN", "starting_structure": "a calculated one from the Alexandria database", "slab": {"atoms": 64, "thickness_A": 12.2, "surface_cell": {"a": 5.17, "b": 12.27, "gamma": 90.0}}}, "values": {"mean_surface_energy_J_per_m2": 2.17, "work_function_eV": [4.13, 4.2], "mean_tensile_surface_stress_averaged_over_directions_N_per_m": 0.8, "outer_atoms_move_out_from_slab_middle_A": [{"Fe": -0.16}, {"Fe": -0.17}], "moment_within_spheres_of_topmost_atoms_μB": [{"Fe": 2.95, "Mn": 3.85}, {"Fe": 2.87, "Mn": 4.21}], "their_moment_within_spheres_in_the_crystal_μB": [{"Fe": 2.49, "Mn": 3.91}, {"Fe": 2.49, "Mn": 3.91}]}, "ground_state": {"method": "r²SCAN", "program": "dft", "energy_above_hull_meV_per_atom": 118, "magnetic_order": "ferrimagnetic"}, "notes_on_the_results": {"notes": ["The cut breaks 31.5 Fe–Fe (2.45 to 2.71 Å), 15.8 Fe–Ga (2.59 to 2.61 Å) and 15.8 Mn–Fe (2.59 to 2.62 Å) bonds per nm², for the two new faces together.", "Another cut of this face gives 2.16 J/m², as the mean of its two sides."]}, "run_times": {"this_property": ["The learned potential PET-OMat, first guess at the structure, which DFT may not use (8 atoms): 9 s on 4 vCPUs (Intel Xeon).", "The learned potential PET-OMat, screening and relaxations of candidate slabs, 3 runs (at most 96 atoms): from 21 s (1 face) to 1.7 min (12 faces) on 16 vCPUs, summing to 3.0 min.", "r²SCAN relaxation in a fixed cell (24 atoms, 63 k-points, spin-polarised, cell with vacuum, 6 steps): 7.2 min on 4 vCPUs (Intel Xeon Platinum 8488C).", "r²SCAN single point (24 atoms, 143 k-points, spin-polarised, cell with vacuum): 46 s on 16 vCPUs (AMD EPYC).", "r²SCAN single point, 2 runs (8 atoms, spin-polarised): 40 s (1,936 k-points) and 4.8 min (2,145 k-points) on 4 vCPUs.", "r²SCAN relaxation in a fixed cell, 3 runs (spin-polarised, cell with vacuum): from 73 s (24 atoms, 49 k-points, 7 steps) to 13 min (64 atoms, 21 k-points, 6 steps) on 16 vCPUs (Intel Xeon), summing to 19 min.", "r²SCAN single point, 5 runs (spin-polarised): from 61 s (24 atoms, 121 k-points, cell with vacuum) to 9.0 min (64 atoms, 55 k-points, cell with vacuum) on 16 vCPUs, summing to 16 min.", "Together these used 11 vCPU-hours.", "These runs were for 4 cuts of its faces together."]}}